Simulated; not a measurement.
{"material": "amorphous As₄₇Ge₁₃Se₄₀", "nominal_atomic_percent": {"As": 47.0, "Ge": 13.0, "Se": 40.0}, "how_its_cells_were_made": "A learned potential (a NEP) cooled 6 melts of about 100 atoms (starting temperature 1200 K) at 0.7 K/ps, under 0.3 GPa, and another, PET-MAD, annealed them. VASP, in r²SCAN+rVV10 without spin, then relaxed each glass's atoms and volume at 0 K. The melts were cooled under a load, which was chosen to bring six trial glasses near their measured densities. So fast a quench leaves more disorder than a real glass has, and the composition may really crystallise or unmix.", "cell": "Number 1 of 6. One cell's values scatter about the glass's.", "atoms_in_the_cell": {"As": 46, "Ge": 13, "Se": 39}, "structure": {"method": "A learned potential's quench, last relaxed in r²SCAN+rVV10 by our DFT code.", "cubic_cell_side_angstrom": 13.932, "positions_angstrom": {"As": [[8.05, 11.89, 13.53], [2.63, 4.08, 10.41], [2.07, 12.5, 6.3], [7.73, 13.93, 12.01], [11.08, 1.06, 12.72], [5.43, 9.46, 0.13], [12.14, 4.48, 5.01], [6.15, 0.47, 2.58], [6.46, 2.89, 2.95], [9.77, 12.34, 7.51], [1.57, 0.99, 13.81], [3.27, 3.27, 8.2], [1.22, 12.39, 9.7], [9.2, 8.96, 6.13], [13.15, 7.9, 12.37], [13.48, 13.25, 11.21], [2.82, 11.18, 11.22], [13.36, 8.54, 8.67], [12.69, 0.55, 8.53], [8.78, 1.7, 13.5], [6.9, 10.76, 9.21], [13.48, 1.78, 1.1], [4.56, 5.47, 1.7], [7.4, 5.97, 3.99], [10.8, 5.74, 3.29], [5.06, 5.16, 4.16], [13.41, 2.94, 8.81], [1.12, 3.47, 6.98], [4.47, 0.68, 9.95], [6.9, 9.65, 3.41], [12.06, 11.25, 10.94], [9.3, 10.36, 3.99], [3.19, 3.45, 2.04], [7.81, 10.94, 6.79], [0.5, 2.24, 3.33], [13.06, 10.35, 5.56], [0.94, 2.27, 10.69], [2.14, 0.68, 9.18], [1.43, 6.14, 9.82], [0.06, 9.6, 10.8], [7.05, 7.99, 5.33], [8.92, 2.5, 3.42], [10.0, 13.42, 11.14], [13.12, 5.86, 10.94], [12.04, 2.24, 4.03], [0.65, 5.84, 7.46]], "Ge": [[5.66, 1.22, 6.22], [10.37, 1.09, 9.34], [3.87, 0.24, 3.43], [6.09, 8.38, 9.13], [11.19, 13.08, 0.31], [12.34, 0.63, 5.99], [2.92, 6.68, 6.93], [4.78, 9.26, 5.66], [8.38, 4.04, 5.32], [7.1, 5.84, 10.69], [1.72, 9.47, 0.54], [8.62, 3.39, 11.71], [12.54, 8.45, 2.78]], "Se": [[10.33, 4.58, 6.59], [6.36, 4.06, 0.9], [3.61, 12.02, 4.46], [0.29, 13.36, 4.91], [0.23, 10.12, 2.31], [10.67, 12.89, 5.32], [8.64, 0.5, 7.82], [8.58, 10.29, 10.67], [5.17, 13.48, 7.87], [11.99, 10.29, 7.75], [5.87, 11.77, 0.68], [8.87, 5.72, 12.27], [5.38, 7.38, 11.19], [2.77, 3.06, 13.65], [4.57, 5.16, 7.56], [3.51, 7.29, 4.62], [6.93, 3.12, 7.02], [10.33, 9.11, 2.23], [12.53, 6.34, 1.71], [2.54, 13.5, 1.6], [6.42, 3.57, 10.76], [12.81, 7.97, 5.09], [1.2, 4.53, 2.86], [11.42, 10.9, 13.26], [3.71, 9.24, 1.79], [10.25, 3.38, 9.97], [1.41, 10.13, 6.3], [11.68, 6.95, 9.38], [9.89, 4.07, 1.84], [3.59, 1.83, 5.19], [7.14, 0.05, 4.7], [7.08, 8.26, 1.46], [7.74, 6.72, 8.54], [4.54, 12.91, 11.6], [9.15, 12.9, 1.54], [1.34, 7.39, 13.42], [1.42, 11.44, 13.17], [3.81, 8.69, 8.01], [12.93, 13.5, 1.86]]}}, "density": {"method": "The volume that VASP's r²SCAN+rVV10 gave after the learned potential's quench.", "known_error": "It was about 4% under the measured density in 32 chalcogenide glasses and films.", "g_per_cm3": 4.59}, "thermal_conductivity": {"method": "Calculated by the harmonic theory of Allen and Feldman, in r²SCAN+rVV10 without spin, by our plane-wave PAW DFT code. That relaxed the cell's atoms again at its volume, to 0.003 eV/Å, and found its force constants by perturbation theory, at 300 eV and Γ. They were interpolated to 4×4×4 wavevectors, with the long-ranged forces of the Born charges. A mode's diffusivity sums its couplings to the others by the heat flux, and we gave that sum's delta function a Gaussian's standard deviation of 0.43 meV, which is four spacings of the lower half of the modes. The modes have Bose–Einstein statistics, and the structure is frozen at every temperature. Anharmonicity, the long free paths of sound waves, any electrons' heat and a film's interfaces are left out.", "known_error": "It usually reads low, and it failed its check on changes. For about 35 chalcogenide glasses and films at room temperature, it gave a median of about 0.75 of the measured value, and 0.6 to 1.15 for eight in ten. Most bulk selenides read about 0.7, as did Ge₂Sb₂Te₅, the best-measured film, while one laboratory's films and two Te-rich glasses mostly read high. It followed the changes among bulk Ge–Ga–Se glasses, but among like tellurides it did worse than assuming none. Other temperatures are unchecked, and many such glasses soften or crystallise below 600 K.", "at_300_k_w_per_m_k": 0.169, "along_x_y_and_z_at_300_k_w_per_m_k": [0.196, 0.177, 0.134], "by_temperature_w_per_m_k": {"100 K": 0.151, "150 K": 0.161, "200 K": 0.166, "250 K": 0.168, "300 K": 0.169, "400 K": 0.17, "500 K": 0.171, "600 K": 0.171}}, "dielectric_response": {"method": "Perturbation theory in r²SCAN+rVV10 by our DFT code, on one shifted k-point, with the ions' part from the harmonic modes at Γ. One soft mode can dominate that part in a cell.", "known_error": "These weren't checked against measurements, and defect levels in a quenched cell's gap can inflate them. In 99 chalcogenide cells the electronic constant was a median 6% above that of a method in VASP, and the static one 9%. In this cell, the program warned that the k-points may be too few for this response.", "electronic_dielectric_constant": 10.6, "static_dielectric_constant": 17.3, "mean_born_charges_e": {"As": 0.49, "Ge": 2.45, "Se": -1.4}}, "run_times": ["r²SCAN+rVV10 relaxation, perturbation theory with a field and Allen–Feldman sums in our DFT code (98 atoms): 1,032 s on 16 vCPUs (AMD EPYC)."]}